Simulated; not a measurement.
{"formula": "CaIn2Ga", "space_group": "I4/mmm", "property": "Bader charges", "method": {"name": "r²SCAN, with Bader's analysis of the density", "program": "our DFT code", "known_error": "In our tests on over 100 crystals, our DFT code's and VASP's mean charges of an element differed by 0.01 e in the median, and by about 0.3 e at most, in perchlorates, where our DFT code's match a calculation with all the electrons."}, "notes": ["Sites are numbered by element in the order of the structure's list, and are given only where an element's atoms differ by 0.05 e or more.", "A Bader charge is not an oxidation state: in a salt it's usually smaller, and in an alloy it also counts how the atoms share the space.", "Our own script averages the atoms' charges, and gives any maximum of the density on a bond between two like atoms of a non-metal or metalloid to those atoms.", "Electrons between the atoms, as in an electride, count as an atom's unless the density has a maximum there."], "values": {"mean_charges_e": {"Ca": 1.31, "In": -0.36, "Ga": -0.6}, "charges_of_unlike_sites_e": {"In1": -0.41, "In2": -0.3}, "mean_basin_volumes_Å3": {"Ca": 14.3, "In": 29.0, "Ga": 24.3}}, "structure": {"cell": {"a": 4.75, "c": 17.118}, "sites": [["Ca", "4e", 0, 0, 0.1325], ["In", "4c", 0, 0.5, 0], ["In", "4e", 0, 0, 0.355], ["Ga", "4d", 0, 0.5, 0.25]], "relaxed_in": "r²SCAN", "starting_structure": "a calculated one from the Alexandria database"}, "ground_state": {"method": "r²SCAN", "program": "our DFT code", "energy_above_hull_meV_per_atom": 117, "magnetic_order": "none"}, "run_times": {"this_property": ["Our DFT code, r²SCAN single point with Bader charges (8 atoms, 512 k-points): 26 s on 4 vCPUs (Intel Xeon)."]}}